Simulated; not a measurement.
{"formula": "HfVGe", "space_group": "I4/mmm", "property": "plasma frequency and Fermi velocity", "method": {"name": "r²SCAN", "program": "The DFT code and BoltzTraP2 26.3.1", "known_error": "In our tests on 28 metals, its plasma frequencies missed the measured ones by 13% in the median and were mostly too high, most of all in the magnets Fe and FeSn, at 1.7 and 2.6 times the measured."}, "notes": ["BoltzTraP2 interpolated the bands from 110 irreducible k-points. The sums over the Fermi surface are at 300 K, without spin–orbit coupling. The plasma frequency is Drude's, unscreened. All electrons are taken to have one mean free path λ, which isn't calculated. Correlations that make electrons heavier are left out.", "These are the figures of the magnetic order that is given, and can change much with that order."], "caution": "The crystal's structure or ground state is in some doubt; see the notes after the results.", "values": {"plasma_frequency_eV": 3.24, "rms_fermi_velocity_1e5_m_per_s": 4.52, "resistivity_times_mean_free_path_1e-16_ohm_m2": 22.3, "lowest_plasma_frequency_eV": 1.46, "highest_plasma_frequency_eV": 3.83, "resistivity_times_mean_free_path_along_best_axis_1e-16_ohm_m2": 16.4, "resistivity_times_mean_free_path_along_worst_axis_1e-16_ohm_m2": 81.7}, "structure": {"cell": {"a": 3.724, "c": 14.387}, "sites": [["Hf", "4e", 0, 0, 0.1769], ["V", "4c", 0, 0.5, 0], ["Ge", "4e", 0, 0, 0.3709]], "relaxed_in": "r²SCAN", "starting_structure": "a calculated one from the Materials Project"}, "ground_state": {"method": "r²SCAN", "program": "dft", "energy_above_hull_meV_per_atom": 0, "magnetic_order": "antiferromagnetic"}, "notes_on_the_results": {"notes": ["The plasma frequency is 3.83 eV in the ab plane and 1.46 along c, with a root mean square of 3.24. On their own k-mesh, these sums have 0.33 states per eV and atom at the Fermi level.", "The resistivity times λ is 16.4 × 10⁻¹⁶ Ω m² in the ab plane and 81.7 along c, with a harmonic mean of 22.3.", "The remaining notes are on the crystal's structure and ground state.", "Only some starts reach its moments, and DFT often gives such a metal moments that the real one lacks, so this one's may not be real."]}, "run_times": {"this_property": ["r²SCAN single point with band energies, 3 runs (12 atoms, 512 k-points, spin-polarised): from 24 s (bands at 56 k-points) to 43 s (bands at 320 k-points) on 16 vCPUs (AMD EPYC), summing to 93 s.", "BoltzTraP2, band interpolation and Boltzmann transport, 2 runs (12 atoms, 16 bands): 3 s (110 irreducible k-points) and 4 s (56 irreducible k-points) on 4 vCPUs (AMD EPYC).", "Together these used 25 vCPU-minutes."]}}